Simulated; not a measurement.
{"formula": "K4RuO4", "space_group": "I4/m", "property": "altermagnetism and spin splitting", "method": {"name": "r²SCAN", "program": "dft", "known_error": "Its classing of a given order agreed with a second analysis for all 137 antiferromagnets in our tests, so it is as sure as the calculated order and structure."}, "notes": ["These values belong to the calculated collinear order, which may well not be the real one, and another order would have others.", "The remaining notes are on the crystal's structure and ground state.", "r²SCAN can choose the wrong magnetic order, or give one to a crystal that really has none."], "caution": "The crystal's structure or ground state is in some doubt; see the notes after the results.", "structure": {"cell": {"a": 7.771, "c": 5.388}, "sites": [["K", "8h", 0.2052, 0.4074, 0], ["Ru", "2a", 0, 0, 0], ["O", "8h", 0.0742, 0.7676, 0]], "relaxed_in": "r²SCAN", "starting_structure": "a calculated one, made by putting other elements into a structure from the Materials Project or the Crystallography Open Database and relaxing it with the learned potential PET-OMat"}, "values": {"is_altermagnet": false, "largest_spin_moment_within_a_sphere_μB": 1.0}, "ground_state": {"method": "r²SCAN", "program": "dft", "energy_above_hull_meV_per_atom": 0, "magnetic_order": "antiferromagnetic"}, "notes_on_the_results": {"notes": ["In the calculated order, spins are opposed in all of the Ru–Ru pairs at 5.39 Å and in half at 6.12 Å. The real crystal's pattern can be another.", "It isn't an altermagnet, since a translation takes one spin's atoms to the other's, which makes the two spins' bands the same at every k-point. None of the orders that were searched is one.", "The remaining notes are on the crystal's structure and ground state.", "Without a U, the gap in r²SCAN of a compound with moments on an open d shell can be several times too narrow.", "The ground state leaves out spin–orbit coupling, which is strong on Ru, and can change or remove the moments, and with them the order and any gap."]}}